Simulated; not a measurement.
{"formula": "Sr(NH2)2", "space_group": "P2_1/c", "property": "relaxed structure and formation energy", "method": {"name": "r²SCAN", "program": "dft", "known_error": "On compounds other than oxides and halides in our tests, it missed measured formation enthalpies by 0.06 eV per atom and volumes by 1.6% on average. Its competing phases and elements may have used any of our builds. Put on one zero, their energies agreed within 0.13 meV per atom in nine of ten, but about one magnetic run in fifty ended in another state."}, "notes": ["A learned potential took the relaxation's first steps, and DFT finished it. No distortion of lower symmetry was looked for, except any that an order of spins or orbitals brings, so the crystal may be unstable against one.", "The hull is built from a list of measured and predicted phases of these elements, in the same method. Most of those were relaxed by a learned potential and then loosely by DFT, which in a few left the potential's cell as it was.", "The formation energy leaves out zero-point energy, which matters with so much hydrogen, and in our tests those of compounds rich in N–H bonds lay 0.06 to 0.19 eV per atom below their measured enthalpies.", "A label such as N1 counts that element's sites, in the structure's order.", "The formation energy is relative to fcc Sr (ferromagnetic in r²SCAN, unlike the real metal; the moments lower that metal by about 8 meV per Sr atom), N₂ molecules and H₂ molecules.", "The gap in r²SCAN is typically 20 to 30% too narrow, by our tests."], "values": {"formation_energy_eV_per_atom": -0.646, "energy_above_hull_meV_per_atom": 0, "cohesive_energy_eV_per_atom": 3.6, "band_gap_eV": 2.81, "gap_is_direct": false, "least_direct_gap_eV": 2.96, "density_g_per_cm3": 2.45, "volume_Å3_per_atom": 11.56, "magnetic_order": "none", "dimensions_of_bonding": 3, "is_polar": false, "nearest_neighbours_Å": {"N–H": 1.02, "Sr–N": 2.61}, "neighbours": {"Sr": "6 N at 2.61 to 2.74 Å [SrN₆ octahedron, angles 87 to 99°]", "N1 and N2": "2 H at 1.02 Å (103° apart) and 3 Sr at 2.61 to 2.74 Å", "H1": "1 N at 1.02 Å, facing 1 N at 3.09 Å (N–H···N 118°, beyond van der Waals contact)", "H2": "1 N at 1.02 Å", "H3 and H4": "1 N at 1.02 Å, facing 1 N at 2.94 to 2.99 Å (N–H···N 148 to 177°, beyond van der Waals contact)"}, "shortest_distances_of_other_pairs_Å": {"Sr–Sr": 3.84}, "lowest_mixture_of_other_formulas": [{"formula": "NH3", "space_group": "P2_13", "share_of_atoms": 0.571, "formation_energy_eV_per_atom": -0.34, "structure_is_from": "the Materials Project"}, {"formula": "SrNH", "space_group": "Pnma", "share_of_atoms": 0.429, "formation_energy_eV_per_atom": -0.82, "structure_is_from": "the Materials Project"}], "energy_above_that_mixture_meV_per_atom": -100}, "measured": ["Measured on Sr(NH2)2 (anatase type, I41/amd): density 2.45 g/cm³ (pycnometry).", "Measured on Sr(NH2)2 (I41/amd): formation enthalpy -83.2 kcal/mol (298 K).", "Measured on Sr(NH2)2 (I41/amd): formation enthalpy -83.2 kcal/mol, or -0.515 eV/atom (298 K).", "Measured on SrH4N2 (I41/amd): volume 11.58 Å³/atom (diffraction)."], "structure": {"cell": {"a": 6.734, "b": 7.682, "c": 6.644, "beta": 109.59}, "sites": [["Sr", "4e", 0.2498, 0.1218, 0.0013], ["N", "4e", 0.0077, 0.646, 0.2798], ["N", "4e", 0.4738, 0.1137, 0.7482], ["H", "4e", 0.0417, 0.5998, 0.1508], ["H", "4e", 0.1232, 0.737, 0.342], ["H", "4e", 0.3971, 0.6771, 0.7642], ["H", "4e", 0.4324, 0.0309, 0.6201]], "relaxed_in": "r²SCAN", "before_relaxation": {"source": "a calculated one from the Materials Project", "space_group": "P2_1/c", "cell": {"a": 6.722, "b": 7.748, "c": 6.649, "beta": 109.82}, "sites": [["Sr", "4e", 0.25, 0.1228, 0.0013], ["N", "4e", 0.0034, 0.6403, 0.2742], ["N", "4e", 0.4765, 0.1152, 0.7499], ["H", "4e", 0.0252, 0.5883, 0.1414], ["H", "4e", 0.126, 0.7265, 0.3281], ["H", "4e", 0.3926, 0.6783, 0.7586], ["H", "4e", 0.4358, 0.0342, 0.6204]]}}, "notes_on_the_results": {"notes": ["Through its 6 N, Sr shares edges with 4 Sr, and corners with 4 Sr (Sr–N–Sr 170 to 171°).", "Another structure of this formula, a measured one (COD 1535849) in space group I4_1/amd, lies 1 meV per atom above the crystal, which counts as a tie, and its volume is about 2% larger.", "No moments survive from a start with parallel spins.", "The band gap is indirect, from the zone-boundary point k = (0.5, 0, −0.5) to Γ. The least direct gap lies at Γ. Here k is in the reciprocal axes of the conventional cell."]}, "run_times": {"relaxation_and_ground_state": ["r²SCAN single point, 2 runs (28 atoms): 10 s (36 k-points, spin-polarised) and 23 s (120 k-points) on 16 vCPUs.", "r²SCAN relaxation (28 atoms, 36 k-points, 7 steps): 10 s on 16 vCPUs (AMD EPYC).", "r²SCAN single point with band energies, 3 runs (28 atoms, 36 k-points): from 6 s (bands at 15 k-points) to 11 s (bands at 99 k-points) on 16 vCPUs (AMD EPYC), summing to 24 s.", "Together these used 18 vCPU-minutes."]}}